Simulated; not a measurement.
{"formula": "Ba2CaCr2O6", "space_group": "I4/mmm", "property": "magnetic ordering temperature, exchange couplings and magnons", "method": {"name": "r²SCAN+U (U = 1 eV on Cr) fit to collinear orders' energies, with a classical Monte Carlo", "program": "The DFT code and UppASD 6.0.2", "known_error": "On oxides and fluorides with a U it was mostly too low, and came within a quarter of the measured ordering temperature for 7 of 9 in our first test but only 1 of 11 in a second, where it gave 0.1 to 2 times the measured one, and it was far too high for a ferromagnetic iodide."}, "notes": ["The couplings are from the energies of collinear orders, with the relaxed crystal held. 13 runs were made, in cells of up to 22 atoms. The k-meshes have 60 to 128 points.", "The magnons are from linear spin-wave theory without anisotropy.", "The Curie–Weiss temperature is much rougher than an ordering temperature, and can have the wrong sign where couplings compete.", "A coupling's neighbours are the number of such pairs that an atom of its first site has, on average.", "With the same couplings, quantum spins S would have mean-field and Curie–Weiss temperatures (S + 1)/S times as large as these classical ones.", "With a U the couplings and magnons may still be too strong. Classical spins order too low, which can hide that in the temperature.", "The remaining notes are on the crystal's structure and ground state.", "In our tests on oxides, the gap in r²SCAN with a U missed measured ones by 0.5 eV on average, and was about as often too wide as too narrow.", "r²SCAN+U can choose the wrong magnetic order, or give one to a crystal that really has none."], "structure": {"cell": {"a": 3.926, "c": 20.15}, "sites": [["Ba", "4e", 0, 0, 0.1776], ["Ca", "2a", 0, 0, 0], ["Cr", "4e", 0, 0, 0.4081], ["O", "4e", 0, 0, 0.3141], ["O", "8g", 0, 0.5, 0.0758]], "relaxed_in": "r²SCAN+U (U = 1 eV on Cr)", "starting_structure": "a calculated one from the Open Quantum Materials Database"}, "values": {"neel_temperature_K": 49, "mean_field_temperature_K": 79, "curie_weiss_temperature_K": 68, "model_keeps_the_order": true, "magnon_bandwidth_meV": 28, "fastest_magnon_speed_km_per_s": 1.4, "slowest_magnon_speed_km_per_s": 0.73, "mean_spins_with_what_they_induce_μB": {"Cr": 3.0}, "chief_couplings": [{"pair": "Cr–Cr", "distance_Å": 3.7, "neighbours": 1, "spins": "opposed", "J_meV": -1.23}, {"pair": "Cr–Cr", "distance_Å": 3.93, "neighbours": 4, "spins": "parallel", "J_meV": 5.12}, {"pair": "Cr–Cr", "distance_Å": 5.4, "neighbours": 4, "spins": "opposed", "J_meV": 0.09}, {"pair": "Cr–Cr", "distance_Å": 5.55, "neighbours": 4, "spins": "parallel", "J_meV": -0.36}, {"pair": "Cr–Cr", "distance_Å": 6.95, "neighbours": 4, "spins": "opposed", "J_meV": -0.15}]}, "ground_state": {"method": "r²SCAN+U", "program": "dft", "energy_above_hull_meV_per_atom": 39, "magnetic_order": "antiferromagnetic"}, "notes_on_the_results": {"notes": ["They are fitted to E = −Σ J e·e over pairs of unit vectors, so a positive J favours parallel spins. There are 6 couplings, out to 7.0 Å, which take in those of longer bonds. Of the couplings, 1 is too small to tell from none, and taken as none. The fit misses the energies by 0.05 meV per spin, where those energies span 22 meV per spin.", "All of one atom's couplings add up to: Cr +20.5 meV. In such a sum each counts as positive where it favours this order. In the model, parallel spins lie 1.5 meV per spin above this order, with the structure held.", "In the model this order is stable against every small turn, so no spiral, canting or other order lies lower."]}, "run_times": {"this_property": ["r²SCAN+U single point, 9 runs (spin-polarised): from 12 s (11 atoms, 128 k-points) to 64 s (22 atoms, 64 k-points) on 4 vCPUs, summing to 4.3 min.", "r²SCAN+U single point, 4 runs (22 atoms, 60 k-points, spin-polarised): 11 to 17 s each on 16 vCPUs, summing to 52 s.", "UppASD, classical Heisenberg Monte Carlo temperature scan with the model's ground state and spin waves (2 spins and 17 couplings per cell, supercells of some thousands of spins): 48 s on 16 vCPUs (AMD EPYC).", "Together these used 44 vCPU-minutes."]}}